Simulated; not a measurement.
{"formula": "La5Ni2Ge5", "space_group": "C2/m", "property": "electric field gradients and quadrupole couplings", "method": {"name": "r²SCAN", "program": "our DFT code", "known_error": "In our tests on 74 crystals, 83 quadrupole couplings of various elements lay typically 10% from the measured ones, and within 25% four times in five, though small ones can be far off."}, "notes": ["The gradients are for atoms at rest. Vzz is the tensor's principal value of largest size. A coupling is the size of eQVzz/h, for the isotope's tabulated quadrupole moment Q (Stone, IAEA, INDC(NDS)-0833, 2021). A site's number counts its element's sites in the structure's order.", "The gradient at Ni is less sure than the known error says. In our repeats of gradients over 0.3 × 10²¹ V/m² that passed our other checks, our DFT code's and VASP's sizes differed by over a quarter at 17 of 48 sites of Ni and 12 of 44 of Ir, against 4% of all others."], "caution": "Some of these results are doubtful; see the notes after them.", "values": {"sites": {"La1": {"Vzz_1e21_V_per_m2": 7.61, "asymmetry": 0.09, "Vzz_axis": "at 49° to its shortest bond (to Ge)", "isotope": "139La", "quadrupole_coupling_size_MHz": 37.9, "highest_NQR_line_MHz": 8.11}, "La2": {"Vzz_1e21_V_per_m2": 19.0, "asymmetry": 0.34, "Vzz_axis": "towards a neighbouring La", "isotope": "139La", "quadrupole_coupling_size_MHz": 94.8, "highest_NQR_line_MHz": 20.1}, "La3": {"Vzz_1e21_V_per_m2": 14.4, "asymmetry": 0.53, "Vzz_axis": "along c", "isotope": "139La", "quadrupole_coupling_size_MHz": 71.7, "highest_NQR_line_MHz": 14.9}, "Ni": {"Vzz_1e21_V_per_m2": 2.98, "asymmetry": 0.06, "isotope": "61Ni", "quadrupole_coupling_size_MHz": 11.7, "highest_NQR_line_MHz": 5.84}, "Ge1": {"Vzz_1e21_V_per_m2": 11.3, "asymmetry": 0.43, "isotope": "73Ge", "quadrupole_coupling_size_MHz": 53.6, "highest_NQR_line_MHz": 8.8}, "Ge2": {"Vzz_1e21_V_per_m2": 14.4, "asymmetry": 0.03, "isotope": "73Ge", "quadrupole_coupling_size_MHz": 68.2, "highest_NQR_line_MHz": 11.4}, "Ge3": {"Vzz_1e21_V_per_m2": 4.44, "asymmetry": 0.99, "isotope": "73Ge", "quadrupole_coupling_size_MHz": 21.1, "highest_NQR_line_MHz": 3.21}}}, "structure": {"cell": {"a": 15.342, "b": 4.184, "c": 11.183, "beta": 126.23}, "sites": [["La", "2a", 0, 0, 0], ["La", "4i", 0.3068, 0, 0.4093], ["La", "4i", 0.3777, 0, 0.1911], ["Ni", "4i", 0.3861, 0, 0.7319], ["Ge", "2c", 0, 0, 0.5], ["Ge", "4i", 0.0704, 0, 0.3255], ["Ge", "4i", 0.3099, 0, 0.8681]], "relaxed_in": "r²SCAN", "starting_structure": "a calculated one from the Alexandria database"}, "ground_state": {"method": "r²SCAN", "program": "our DFT code", "energy_above_hull_meV_per_atom": 86, "magnetic_order": "none"}, "notes_on_the_results": {"notes": ["At Ni, Ge1, Ge2 and Ge3, a coarser mesh of k-points may change the gradient by up to a quarter, or by 0.04 × 10²¹ V/m² where it is small.", "Where the asymmetry is near 1, Vzz's sign and axis say little."]}, "run_times": {"this_property": ["Our DFT code, r²SCAN single point with electric field gradients, 2 runs (12 atoms): 24 s (675 k-points) and 29 s (375 k-points) on 16 vCPUs."]}}